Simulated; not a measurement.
{"formula": "Li15MgCd4", "space_group": "P4/mmm", "property": "orbital make-up of the electronic states", "method": {"name": "r²SCAN, with Löwdin's projections of the states", "program": "our DFT code", "known_error": "In our tests on 61 crystals, our DFT code and VASP agreed within 0.05 eV on a centre and 1 point on a share nine times in ten, but another choice of orbitals often changes a share by 10 to 60% of itself, and typically moves a centre by 0.1 eV, or by 0.3 for an early metal's d and 0.7 for a metal's p."}, "notes": ["Our DFT code projects the states on free atoms' orbitals, made orthogonal by Löwdin's method, and our own script averages over energy, so counts and shares are approximate.", "A shell's centre is the mean energy of the middle 80% of its filled states, over all its element's atoms, and its marks are the means around their 10% and 90% points. Its count includes its share of the bonds, so a formally empty shell has one too.", "In our tests against measurement (in arXiv:1505.05245 and arXiv:2007.11150), r²SCAN put the d states of Zn and Cd 1.6 to 3.2 eV too high.", "Energies are from the Fermi level, and states are counted down to −17 eV. A shell may have gaps between its marks, so its centre is a mean and needn't be a level. Weight in a distant band can pull a mark far out, and the centre too.", "Densities of states are of both spins, and are converged to about 5%, except beside narrow peaks and in dips. Those at the Fermi level are averaged over about 0.1 eV, so beside a steep edge they take in its tail."], "caution": "Some of these results are doubtful; see the notes after them.", "structure": {"cell": {"a": 4.271, "c": 20.689}, "sites": [["Li", "1a", 0, 0, 0], ["Li", "2e", 0, 0.5, 0.5], ["Li", "2g", 0, 0, 0.2058], ["Li", "2g", 0, 0, 0.4017], ["Li", "4i", 0, 0.5, 0.108], ["Li", "4i", 0, 0.5, 0.3037], ["Mg", "1c", 0.5, 0.5, 0], ["Cd", "2h", 0.5, 0.5, 0.2053], ["Cd", "2h", 0.5, 0.5, 0.4014]], "relaxed_in": "r²SCAN", "starting_structure": "a calculated one from the Alexandria database"}, "values": {"filled_shells": {"Cd 4d": {"electrons_per_atom": 10.0, "centre_eV": -8.97, "lower_mark_eV": -9.0, "upper_mark_eV": -8.9}}, "states_at_the_fermi_level_per_eV_per_atom": 0.33, "mean_states_per_eV_per_atom_in_ranges_from_the_fermi_level": {"−1.5 to 0 eV": 0.34, "−0.3 to 0 eV": 0.32, "0 to 0.3 eV": 0.31, "0 to 1.5 eV": 0.35}, "shares_at_the_fermi_level_percent": {"the rest": 100}, "states_at_the_fermi_level_per_eV_per_atom_of_its_element": {"Cd 4d": 0.004}}, "ground_state": {"method": "r²SCAN", "program": "our DFT code", "energy_above_hull_meV_per_atom": 15, "magnetic_order": "ferromagnetic", "kind_of_order_is_decided_in_this_method": false}, "notes_on_the_results": {"notes": ["Within 1.5 eV of the Fermi level the density of states, per eV and atom and averaged over about 0.1 eV, is highest (0.39) at +0.85 eV. Within 1.5 eV of the Fermi level it is lowest (0.31) at +0.05 eV.", "The rest of the states lies in shells that aren't named, such as most elements' outer s, or in no orbital, as between the atoms. At the Fermi level it is so large that the named shells are a poor description. Most metals' empty p shells aren't projected on, so their neighbours' counts and shares take in part of that weight.", "The remaining notes are on the crystal's structure and ground state.", "The magnetic order is undecided, since the lowest states are too close to rank with confidence. DFT often gives a metal weak moments that the real one lacks, so this one's may not be real."]}, "run_times": {"this_property": ["Our DFT code, r²SCAN single point with density of states, 2 runs (20 atoms, 900-point k-mesh for the density of states, spin-polarised): 2.3 min (507 k-points) and 3.3 min (192 k-points) on 16 vCPUs (Intel Xeon)."]}}